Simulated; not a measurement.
{"formula": "Ba2Au6SiBi", "space_group": "R-3m", "property": "orbital make-up of the electronic states", "method": {"name": "r²SCAN, with Löwdin's projections of the states", "program": "our DFT code", "known_error": "In our tests on 61 crystals, our DFT code and VASP agreed within 0.05 eV on a centre and 1 point on a share nine times in ten, but another choice of orbitals often changes a share by 10 to 60% of itself, and typically moves a centre by 0.1 eV, or by 0.3 for an early metal's d and 0.7 for a metal's p."}, "notes": ["Our DFT code projects the states on free atoms' orbitals, made orthogonal by Löwdin's method, and our own script averages over energy, so counts and shares are approximate.", "A shell's centre is the mean energy of the middle 80% of its filled states, over all its element's atoms, and its marks are the means around their 10% and 90% points. Its count includes its share of the bonds, so a formally empty shell has one too.", "Energies are from the Fermi level, and states are counted down to −12 eV, or −17 for Ba 5p, Si 3p, Bi 6s and Bi 6p. A shell may have gaps between its marks, so its centre is a mean and needn't be a level. Weight in a distant band can pull a mark far out, and the centre too.", "Densities of states are of both spins, and are converged to about 5%, except beside narrow peaks and in dips. Those at the Fermi level are averaged over about 0.1 eV, so beside a steep edge they take in its tail.", "The rest of the states lies in shells that aren't named, such as most elements' outer s, or in no orbital, as between the atoms. Most metals' empty p shells aren't projected on, so their neighbours' counts and shares take in part of that weight.", "The empty d shell of Ba is projected on for the shares, and not for the counts.", "The d shell of Ba is wide enough to take in part of the neighbours' states, so its weight at the Fermi level can be too high.", "These states are calculated without spin–orbit coupling, which would split Au 5d, Ba 5p and Bi 6p."], "values": {"filled_shells": {"Ba 5p": {"electrons_per_atom": 6.0, "centre_eV": -14.29, "lower_mark_eV": -14.4, "upper_mark_eV": -14.2}, "Au 5d": {"electrons_per_atom": 9.7, "centre_eV": -4.75, "lower_mark_eV": -6.2, "upper_mark_eV": -3.3}, "Si 3p": {"electrons_per_atom": 3.3, "centre_eV": -4.39, "lower_mark_eV": -7.5, "upper_mark_eV": -0.7}, "Bi 6s": {"electrons_per_atom": 1.9, "centre_eV": -10.92, "lower_mark_eV": -11.9, "upper_mark_eV": -4.3}, "Bi 6p": {"electrons_per_atom": 3.9, "centre_eV": -2.84, "lower_mark_eV": -6.1, "upper_mark_eV": -0.7}}, "states_at_the_fermi_level_per_eV_per_atom": 0.25, "mean_states_per_eV_per_atom_in_ranges_from_the_fermi_level": {"−1.5 to 0 eV": 0.33, "−0.3 to 0 eV": 0.24, "0 to 0.3 eV": 0.29, "0 to 1.5 eV": 0.43}, "shares_at_the_fermi_level_percent": {"Ba 5d": 25, "Bi 6p": 12, "Si 3p": 12, "Au 5d": 11, "Bi 6s": 1, "the rest": 39}, "states_at_the_fermi_level_per_eV_per_atom_of_its_element": {"Ba 5d": 0.31, "Au 5d": 0.046, "Si 3p": 0.3, "Bi 6s": 0.026, "Bi 6p": 0.3}}, "structure": {"cell": {"a": 6.685, "c": 39.557}, "sites": [["Ba", "6c", 0, 0, 0.1119], ["Ba", "6c", 0, 0, 0.2777], ["Au", "18h", 0.1374, 0.8626, 0.1918], ["Au", "18h", 0.1412, 0.8588, 0.642], ["Si", "3a", 0, 0, 0], ["Si", "3b", 0, 0, 0.5], ["Bi", "6c", 0, 0, 0.4215]], "relaxed_in": "r²SCAN", "starting_structure": "a calculated one from the Alexandria database"}, "ground_state": {"method": "r²SCAN", "program": "our DFT code", "energy_above_hull_meV_per_atom": 43, "magnetic_order": "none"}, "notes_on_the_results": {"notes": ["Within 1.5 eV of the Fermi level the density of states, per eV and atom and averaged over about 0.1 eV, is highest (0.60) at +1.10 eV. Within 1.5 eV of the Fermi level it is lowest (0.24) at −0.20 eV."]}, "run_times": {"this_property": ["Our DFT code, r²SCAN single point with density of states, 2 runs (20 atoms, 6×6×6 k-mesh, 12×12×12 k-mesh for the density of states): 3.3 to 3.7 min each on 16 vCPUs (Intel Xeon).", "Of these, the runs added for the analysis of the shells (methods run: r²SCAN) used 59 vCPU-minutes.", "Of these, the runs added for the analysis of the Fermi level (methods run: r²SCAN) used 53 vCPU-minutes.", "A calculation may also rest on runs that weren't added for it."]}}